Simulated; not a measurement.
{"formula": "C18H14O2S2", "space_group": "P-1", "property": "relaxed structure and formation energy", "method": {"name": "r²SCAN+rVV10", "program": "dft", "known_error": "On molecular and organic crystals with hydrogen in our tests, none with a Hubbard U, it put 14 formation energies 0.1 eV per atom below their measured enthalpies, and made volumes 5% too small, on average. Its competing phases and elements may have used any of our builds. Put on one zero, their energies agreed within 0.13 meV per atom in nine of ten, but about one magnetic run in fifty ended in another state."}, "notes": ["The hull is built from a list of measured and predicted phases of these elements, in the same method. Most of those were relaxed by a learned potential and then loosely by DFT, which in a few left the potential's cell as it was.", "The formation energy leaves out zero-point energy, which matters with so much hydrogen.", "The cohesive energy is relative to free atoms, and not to free molecules.", "An organic compound can lie far above the hull and still keep, since its bonds change only over high barriers.", "The groups are judged by their atoms' distances, and leave out bonds to metals.", "A label such as C1 counts that element's sites, in the structure's order.", "The formation energy is relative to graphite, H₂ molecules, O₂ molecules and orthorhombic S₈.", "Our list of phases has no other structure of this formula, so none was compared."], "caution": "Some of these results are doubtful; see the notes after them.", "structure": {"cell": {"a": 3.784, "b": 9.793, "c": 10.636, "alpha": 112.28, "beta": 91.45, "gamma": 93.22}, "sites": [["C", "2i", 0.0198, 0.4229, 0.4742], ["C", "2i", 0.0629, 0.8275, 0.7053], ["C", "2i", 0.0674, 0.9116, 0.252], ["C", "2i", 0.1084, 0.0736, 0.8584], ["C", "2i", 0.1031, 0.6729, 0.6517], ["C", "2i", 0.1807, 0.9282, 0.8343], ["C", "2i", 0.1816, 0.646, 0.1652], ["C", "2i", 0.1982, 0.784, 0.2645], ["C", "2i", 0.3399, 0.5302, 0.1935], ["H", "2i", 0.0597, 0.6223, 0.065], ["H", "2i", 0.1809, 0.1679, 0.9517], ["H", "2i", 0.1603, 0.3801, 0.5405], ["H", "2i", 0.2429, 0.6329, 0.7203], ["H", "2i", 0.3175, 0.8924, 0.9059], ["H", "2i", 0.3292, 0.7996, 0.3619], ["H", "2i", 0.4524, 0.5652, 0.2997], ["O", "2i", 0.3584, 0.4021, 0.1135], ["S", "2i", 0.1356, 0.0821, 0.3857]], "relaxed_in": "r²SCAN+rVV10", "before_relaxation": {"source": "a measured one from the Crystallography Open Database", "space_group": "P-1", "cell": {"a": 3.929, "b": 10.038, "c": 11.006, "alpha": 114.32, "beta": 92.99, "gamma": 92.9}, "sites": [["C", "2i", 0.0234, 0.4229, 0.4729], ["C", "2i", 0.0613, 0.8299, 0.7041], ["C", "2i", 0.0767, 0.9149, 0.2522], ["C", "2i", 0.0936, 0.074, 0.8544], ["C", "2i", 0.1042, 0.6754, 0.6485], ["C", "2i", 0.1718, 0.9315, 0.8314], ["C", "2i", 0.1957, 0.6538, 0.1705], ["C", "2i", 0.2055, 0.7886, 0.2653], ["C", "2i", 0.3394, 0.5381, 0.1965], ["H", "2i", 0.095, 0.63, 0.086], ["H", "2i", 0.139, 0.15, 0.931], ["H", "2i", 0.148, 0.396, 0.527], ["H", "2i", 0.23, 0.639, 0.699], ["H", "2i", 0.283, 0.899, 0.892], ["H", "2i", 0.297, 0.798, 0.343], ["H", "2i", 0.435, 0.567, 0.292], ["O", "2i", 0.3546, 0.4129, 0.1189], ["S", "2i", 0.1382, 0.0855, 0.3857]]}}, "values": {"formation_energy_eV_per_atom": -0.03, "energy_above_hull_meV_per_atom": 237, "cohesive_energy_eV_per_atom": 5.12, "band_gap_eV": 0.87, "gap_is_direct": false, "least_direct_gap_eV": 1.18, "density_g_per_cm3": 1.49, "volume_Å3_per_atom": 10.1, "magnetic_order": "none", "covalent_groups_of_non_metals_per_formula_unit": {"C18H14O2S2": 1}, "dimensions_of_bonding": 0, "is_polar": false, "nearest_neighbours_Å": {"C–H": 1.08, "C–O": 1.23, "C–C": 1.36, "C–S": 1.72}, "neighbours": {"C1, C4, C5, C6, C7 and C8": "1 H at 1.08 to 1.09 Å and 2 C at 1.36 to 1.44 Å (C–C–C 113 to 126°)", "C2 and C3": "2 C at 1.39 to 1.42 Å (126 to 130° apart) and 1 S at 1.72 to 1.73 Å", "C9": "1 H at 1.11 Å, 1 O at 1.23 Å and 1 C at 1.44 Å (O–C–C 126°)", "H1, H2, H3, H4, H5, H6 and H7": "1 C at 1.08 to 1.11 Å", "O": "1 C at 1.23 Å", "S": "2 C at 1.72 and 1.73 Å (93° apart)"}, "lowest_mixture_of_other_formulas": [{"formula": "C", "share_of_atoms": 0.431}, {"formula": "CH4", "space_group": "I-43m", "share_of_atoms": 0.347, "formation_energy_eV_per_atom": -0.258, "structure_is_from": "the Materials Project"}, {"formula": "H2O", "space_group": "R-3", "share_of_atoms": 0.167, "formation_energy_eV_per_atom": -1.067, "structure_is_from": "the Materials Project"}, {"formula": "S", "share_of_atoms": 0.056}], "energy_above_that_mixture_meV_per_atom": 237}, "measured": ["Measured at an unlisted temperature: a = 3.929 Å, b = 10.038 Å, c = 11.006 Å, α = 114.32°, β = 92.99° and γ = 92.90° (Journal of Organic Chemistry, 2003; COD 4022453). The relaxed volume is 7.6% smaller. In the measured cell, the relaxed fractional coordinates put every atom but H within 0.11 Å of its measured place, and every H within 0.27 Å. A measured place of H is often rough, above all where it was found with X-rays, which hardly see H and put it too near the atom that it is bonded to. One C atom's nearest O in the measured crystal lies at 1.20 Å, and in the relaxed one those two lie 1.23 Å apart. Either the calculation or the measurement may be at fault, since published coordinates are often much less sure than the cell.", "Measured: volume 10.94 Å³/atom (293 K, diffraction)."], "notes_on_the_results": {"notes": ["DFT reaches this structure both by itself and after a learned potential has taken the relaxation's first steps. No distortion of lower symmetry was looked for, except any that an order of spins or orbitals brings, so the crystal may be unstable against one.", "Its volume ends 8% smaller than in the measured structure from which it began. The calculation leaves out thermal and zero-point expansion.", "The strongest bonds, judged by their lengths, form separate C₁₈H₁₄O₂S₂ groups, and the shortest contact between those is H–H at 2.10 Å. Between atoms other than H it is C–O at 3.36 Å.", "No moments survive from a start with parallel spins.", "The band gap is indirect, from Γ to a point near k = (−0.5, 0.3, 0.07). The least direct gap lies at the zone-boundary point k = (0, 0.5, 0). Here k is in the reciprocal axes of the conventional cell.", "In our tests on crystals of molecules, so narrow a gap in r²SCAN+rVV10 was typically 25 to 40% narrower than HSE06's, which may itself be too narrow."]}, "run_times": {"relaxation_and_ground_state": ["The learned potential PET-MAD, first guess at the structure, which DFT may not use (36 atoms): 64 s on 4 vCPUs (AMD EPYC).", "r²SCAN+rVV10 single point, 2 runs (36 atoms, 24 k-points, spin-polarised): 10 to 14 s each on 16 vCPUs (AMD EPYC).", "r²SCAN+rVV10 relaxation, 5 runs (36 atoms): from 12 s (24 k-points, 7 steps) to 36 s (60 k-points, 15 steps) on 16 vCPUs (AMD EPYC), summing to 91 s.", "r²SCAN+rVV10 single point with band energies, 2 runs (36 atoms, 72 k-points): 13 s (bands at 97 k-points) and 17 s (bands at 225 k-points) on 16 vCPUs (AMD EPYC).", "Together these used 43 vCPU-minutes."]}}